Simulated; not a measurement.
{"material": "amorphous SiO₂/largely crystalline HfO₂ with an oxide layer of 75% Mg and 25% Y", "family": "dipole layers between amorphous silica and largely crystalline hafnia", "design": {"dopant": "Mg", "codopant": "Y", "share": 25}, "added_cations_1e14_per_cm2": {"Mg": 5.44, "Y": 1.81}, "method": "Learned potentials made this structure. NEP89 quenched the two films, and PET-MAD relaxed them, and then, with every mass set to 25 u, melted the middle of the stack at 5000 K, held it at 3200 K for 4.5 ps, cooled it to 1400 K in 9 ps and then to 100 K, and relaxed it. r²SCAN at 500 eV (PAW, Γ point, dipole correction) then relaxed it for up to 12 steps, towards 0.12 eV/Å. Atoms tagged 0 stayed where the potentials put them, and those tagged 2 moved as one body. The undoped stacks' and crystalline oxides' values were calculated beforehand in the DFT code, with the same PAW files. A threshold shift is the vacuum step of a blank, which is the same stack with a layer of HfO₂, less this stack's.", "check_against_measurements": "This method missed its check: for six elements, differences between mean shifts were 0.32 V off, where 0.25 was allowed and predicting no change gives 0.44. That supports a large change's direction, and not its size. The other quantities are unchecked. Measured with Y alone, in other stacks: −0.14 V for 0.1 nm of its oxide, and −0.22 V for 0.7 nm (Zheng et al., IEEE Transactions on Electron Devices, 2022).", "limits": "There is no silicon channel, gate metal or fixed charge, and the layer was put at the interface by hand. The potentials have no explicit long-range electrostatics. PET-MAD's energies favour large dipoles more than r²SCAN's do, so it probably exaggerates differences between layers. The slab's free faces can set its gap. The melt's height is fixed by an assumed volume for each oxide, which the added thickness mostly repeats.", "note": "This is one small glass. Its step scatters from glass to glass by 0.6 to 1.2 V, depending on the layer, so only the mean of many is a prediction. A state's shares are as the DFT code divides it among the atoms, and another division would give other shares.", "zero_of_the_shifts": "The blank only adds HfO₂ to HfO₂, which should shift nothing, yet its vacuum step lies 0.26 ± 0.05 V from that of the stack with no layer, for an unknown cause. So the zero of these shifts is unsure by about that much, and those from the blank were mostly more negative than the measured ones.", "threshold_shift_of_all_cells_V": {"mean": -0.3, "standard_error": 0.068, "cells": 128, "mean_from_the_stack_with_no_layer": -0.035}, "r2SCAN": {"vacuum_step_hafnia_less_silica_eV": -0.216, "slab_gap_eV": 4.092, "highest_filled_state_shares": {"O": 0.94, "Si": 0.0, "Hf": 0.04, "Mg": 0.01, "Y": 0.0}, "lowest_empty_state_shares": {"O": 0.68, "Si": 0.19, "Hf": 0.02, "Mg": 0.1, "Y": 0.01}, "threshold_shift_V": -1.166, "largest_force_left_eV_per_angstrom": 0.11, "dopants": {"Mg": {"effective_coordination_number": 4.18, "oxygen_bond_angstrom": 2.0, "share_of_its_oxygens_on_Si": 0.48, "share_of_its_oxygens_on_Hf": 0.52}, "Y": {"effective_coordination_number": 6.09, "oxygen_bond_angstrom": 2.291, "share_of_its_oxygens_on_Si": 0.54, "share_of_its_oxygens_on_Hf": 0.54}}, "Si_O_Si_bridges": 43, "oxygens_on_one_Si": 10, "O_O_bonds": 0}, "structure_from_the_learned_potentials": {"cell_angstrom": [10.5, 10.5, 28.0], "elements": "O O O O O O O O Si O Si O O O Si O Si O O Si O Si O O Si Si Si O O O Si O O O Si O Si O O O Si O O O O O O O O Si Si Si Si O Si O O O O Si O O Si O Si O Si O O O Si Si Hf O O Hf Hf O O O O Hf O O O O O Hf O Hf O O O O Hf O O Hf O Hf O Hf O O O O O O Hf O O O O Hf Hf Hf O Hf O O Hf O O O Hf O Hf O O O Hf Hf O O Hf O Hf O O O Hf O Hf O O O Mg O O Mg Y O Y Mg O Mg Mg Mg O O O", "tags": "00101010110110110010100000011110010101010110100010100010111100111010101121212222121221211112112121121212221122221211212211212212212211211112121111111111111111111", "positions_angstrom": [[5.346, 7.885, 5.459], [6.791, 5.822, 5.86], [4.204, 2.35, 9.662], [0.037, 2.566, 6.675], [8.278, 3.971, 11.924], [3.437, 4.273, 8.094], [8.331, 1.637, 13.0], [1.665, 0.792, 5.707], [3.769, 7.948, 11.486], [6.441, 1.216, 10.118], [1.586, 2.216, 6.469], [7.195, 4.951, 9.79], [9.913, 4.998, 9.665], [2.336, 8.826, 7.205], [7.852, 0.77, 9.498], [1.768, 3.107, 10.033], [7.77, 0.373, 6.308], [4.191, 5.452, 5.835], [5.671, 3.531, 11.421], [1.474, 7.513, 7.682], [2.23, 1.636, 12.309], [8.383, 5.905, 6.129], [7.542, 0.557, 7.903], [5.347, 9.317, 7.655], [9.937, 8.491, 5.919], [5.214, 8.133, 8.77], [2.143, 9.734, 5.844], [0.0, 2.962, 12.052], [2.502, 8.553, 12.286], [4.089, 8.392, 9.909], [6.493, 7.406, 12.737], [5.153, 6.782, 7.855], [8.458, 3.424, 7.994], [8.856, 1.866, 10.246], [2.932, 2.97, 8.909], [0.263, 6.154, 11.805], [5.375, 6.476, 6.258], [7.731, 8.057, 11.932], [8.534, 5.994, 7.754], [3.552, 6.369, 11.535], [9.028, 3.075, 6.496], [5.16, 8.232, 12.372], [2.321, 4.228, 12.307], [8.937, 9.77, 6.009], [9.299, 7.479, 10.001], [9.098, 7.178, 5.382], [3.725, 9.862, 5.403], [1.899, 6.135, 6.902], [4.754, 1.154, 12.028], [8.52, 4.809, 8.865], [8.008, 8.344, 10.354], [2.922, 4.879, 6.663], [5.168, 9.394, 6.027], [10.449, 7.977, 7.374], [4.341, 4.037, 14.97], [0.84, 8.941, 5.14], [6.655, 8.011, 9.54], [8.386, 9.886, 10.102], [6.852, 7.455, 14.313], [1.604, 2.999, 11.65], [6.382, 10.398, 5.594], [2.355, 1.893, 7.855], [0.032, 6.44, 10.221], [3.409, 0.128, 14.067], [5.265, 2.013, 10.792], [8.192, 1.866, 5.8], [3.616, 1.406, 13.173], [2.261, 3.598, 5.871], [1.284, 7.016, 9.276], [8.988, 4.465, 5.645], [8.97, 2.408, 11.783], [6.921, 4.601, 11.322], [4.007, 2.425, 22.435], [9.822, 9.457, 17.039], [2.718, 4.178, 22.805], [5.526, 7.826, 17.632], [1.342, 4.177, 21.335], [0.22, 9.428, 21.038], [8.0, 5.921, 20.844], [7.994, 9.422, 20.844], [3.96, 3.986, 18.907], [4.004, 9.425, 22.436], [6.839, 7.647, 19.22], [5.473, 5.926, 21.037], [5.158, 7.676, 22.856], [6.805, 4.256, 19.2], [2.746, 9.426, 20.852], [5.433, 4.376, 17.609], [4.249, 6.277, 17.774], [10.34, 4.466, 16.274], [9.291, 6.327, 16.484], [7.964, 7.674, 22.796], [9.317, 0.84, 18.701], [6.434, 2.498, 17.358], [1.341, 7.678, 21.337], [9.425, 7.636, 18.833], [2.713, 0.676, 22.806], [2.703, 9.507, 18.779], [1.084, 0.327, 15.328], [4.01, 5.925, 22.433], [1.602, 0.724, 19.085], [6.593, 4.177, 21.33], [3.775, 3.713, 16.439], [10.404, 7.678, 22.86], [5.16, 4.176, 22.857], [2.716, 7.678, 22.808], [8.735, 4.364, 14.782], [1.462, 4.152, 19.262], [9.252, 9.425, 22.428], [2.75, 5.929, 20.851], [0.222, 2.428, 21.039], [5.468, 9.428, 21.04], [6.746, 6.041, 17.182], [9.254, 2.427, 22.428], [5.69, 0.437, 17.375], [0.068, 0.923, 16.886], [5.156, 0.677, 22.859], [2.552, 2.556, 18.49], [7.963, 0.678, 22.793], [10.403, 0.677, 22.857], [0.401, 7.768, 16.554], [6.797, 0.637, 19.111], [7.966, 4.179, 22.806], [7.102, 9.237, 17.169], [6.586, 0.678, 21.327], [7.996, 2.435, 20.844], [8.462, 9.412, 18.687], [0.225, 5.929, 21.044], [10.407, 4.175, 22.859], [3.691, 0.939, 17.505], [1.339, 0.677, 21.335], [9.254, 5.925, 22.43], [1.102, 2.742, 17.09], [0.74, 4.927, 14.566], [6.588, 7.677, 21.327], [4.647, 9.275, 18.676], [2.526, 5.792, 18.718], [1.859, 7.67, 19.253], [6.376, 0.661, 15.466], [2.748, 2.424, 20.853], [8.27, 6.032, 18.638], [5.47, 2.428, 21.039], [8.087, 2.484, 18.623], [0.966, 7.936, 14.672], [1.236, 5.911, 17.15], [9.165, 4.215, 18.18], [1.628, 9.638, 13.747], [9.075, 2.172, 16.428], [4.827, 9.096, 16.157], [4.189, 4.764, 12.293], [1.953, 6.351, 13.327], [6.357, 5.801, 12.25], [7.484, 2.45, 14.948], [6.472, 9.267, 15.124], [5.964, 4.235, 15.304], [3.085, 10.256, 15.915], [9.904, 4.712, 13.146], [7.567, 5.845, 15.382], [3.869, 5.347, 14.171], [2.076, 8.933, 17.011], [4.172, 2.762, 13.922]]}, "structure_after_r2SCAN": {"cell_angstrom": [10.5, 10.5, 28.0], "elements": "O O O O O O O O Si O Si O O O Si O Si O O Si O Si O O Si Si Si O O O Si O O O Si O Si O O O Si O O O O O O O O Si Si Si Si O Si O O O O Si O O Si O Si O Si O O O Si Si Hf O O Hf Hf O O O O Hf O O O O O Hf O Hf O O O O Hf O O Hf O Hf O Hf O O O O O O Hf O O O O Hf Hf Hf O Hf O O Hf O O O Hf O Hf O O O Hf Hf O O Hf O Hf O O O Hf O Hf O O O Mg O O Mg Y O Y Mg O Mg Mg Mg O O O", "tags": "00101010110110110010100000011110010101010110100010100010111100111010101121212222121221211112112121121212221122221211212211212212212211211112121111111111111111111", "positions_angstrom": [[5.346, 7.885, 5.459], [6.791, 5.822, 5.86], [4.214, 2.36, 9.642], [0.037, 2.566, 6.675], [8.306, 3.917, 11.852], [3.437, 4.273, 8.094], [8.42, 1.578, 12.91], [1.665, 0.792, 5.707], [3.818, 7.943, 11.456], [6.551, 1.389, 10.057], [1.586, 2.216, 6.469], [7.192, 4.956, 9.772], [9.917, 5.011, 9.65], [2.336, 8.826, 7.205], [7.918, 0.806, 9.472], [1.739, 3.11, 9.981], [7.77, 0.373, 6.308], [4.191, 5.452, 5.835], [5.678, 3.555, 11.404], [1.474, 7.513, 7.682], [2.295, 1.616, 12.187], [8.383, 5.905, 6.129], [7.542, 0.557, 7.903], [5.347, 9.317, 7.655], [9.937, 8.491, 5.919], [5.214, 8.133, 8.77], [2.143, 9.734, 5.844], [0.056, 2.966, 12.017], [2.531, 8.526, 12.215], [4.094, 8.42, 9.886], [6.551, 7.402, 12.684], [5.153, 6.782, 7.855], [8.458, 3.424, 7.994], [9.0, 1.84, 10.177], [2.932, 2.97, 8.909], [0.282, 6.175, 11.769], [5.375, 6.476, 6.258], [7.781, 8.066, 11.881], [8.534, 5.994, 7.754], [3.648, 6.362, 11.483], [9.028, 3.075, 6.496], [5.218, 8.227, 12.327], [2.379, 4.23, 12.211], [8.937, 9.77, 6.009], [9.325, 7.503, 9.943], [9.098, 7.178, 5.382], [3.725, 9.862, 5.403], [1.899, 6.135, 6.902], [4.839, 1.129, 11.932], [8.52, 4.809, 8.865], [8.028, 8.356, 10.307], [2.922, 4.879, 6.663], [5.168, 9.394, 6.027], [10.449, 7.977, 7.374], [4.404, 3.96, 14.89], [0.84, 8.941, 5.14], [6.666, 8.007, 9.515], [8.38, 9.905, 10.086], [6.968, 7.476, 14.237], [1.65, 2.993, 11.599], [6.382, 10.398, 5.594], [2.355, 1.893, 7.855], [0.045, 6.455, 10.196], [3.513, 0.03, 13.863], [5.311, 2.054, 10.74], [8.192, 1.866, 5.8], [3.673, 1.358, 13.05], [2.261, 3.598, 5.871], [1.304, 7.022, 9.265], [8.988, 4.465, 5.645], [9.049, 2.381, 11.718], [6.95, 4.586, 11.305], [4.286, 2.493, 22.179], [10.02, 9.539, 16.842], [2.997, 4.246, 22.549], [5.768, 7.851, 17.354], [1.62, 4.245, 21.079], [0.498, 9.495, 20.782], [8.278, 5.988, 20.588], [8.272, 9.49, 20.588], [4.241, 4.077, 18.754], [4.283, 9.493, 22.18], [7.124, 7.722, 18.948], [5.751, 5.994, 20.781], [5.437, 7.743, 22.6], [7.068, 4.312, 18.956], [3.024, 9.493, 20.596], [5.679, 4.415, 17.435], [4.478, 6.303, 17.472], [10.556, 4.465, 16.157], [9.485, 6.35, 16.348], [8.242, 7.742, 22.54], [9.552, 0.875, 18.549], [6.671, 2.527, 17.152], [1.62, 7.746, 21.081], [9.719, 7.699, 18.57], [2.992, 0.743, 22.551], [2.977, 9.59, 18.535], [1.276, 0.398, 15.174], [4.288, 5.993, 22.177], [1.819, 0.806, 18.77], [6.872, 4.244, 21.074], [3.9, 3.614, 16.383], [10.683, 7.746, 22.604], [5.439, 4.244, 22.602], [2.994, 7.746, 22.552], [8.855, 4.391, 14.657], [1.741, 4.215, 19.005], [9.531, 9.493, 22.172], [3.028, 5.997, 20.596], [0.501, 2.495, 20.783], [5.747, 9.495, 20.784], [6.969, 6.059, 16.977], [9.533, 2.494, 22.172], [5.914, 0.458, 17.169], [0.342, 0.968, 16.784], [5.434, 0.744, 22.604], [2.836, 2.664, 18.203], [8.241, 0.746, 22.537], [10.681, 0.744, 22.601], [0.572, 7.803, 16.51], [7.045, 0.672, 18.876], [8.244, 4.246, 22.55], [7.326, 9.296, 16.904], [6.864, 0.745, 21.072], [8.275, 2.502, 20.589], [8.677, 9.465, 18.455], [0.503, 5.996, 20.788], [10.686, 4.242, 22.603], [3.925, 0.922, 17.31], [1.618, 0.745, 21.079], [9.533, 5.992, 22.175], [1.319, 2.823, 16.864], [0.863, 4.892, 14.412], [6.867, 7.745, 21.071], [4.911, 9.277, 18.438], [2.791, 5.864, 18.485], [2.103, 7.737, 18.99], [6.503, 0.72, 15.242], [3.026, 2.491, 20.597], [8.53, 6.093, 18.4], [5.748, 2.495, 20.783], [8.348, 2.518, 18.4], [1.024, 7.926, 14.583], [1.455, 5.927, 16.954], [9.431, 4.263, 18.032], [1.675, 9.612, 13.678], [9.299, 2.216, 16.316], [5.026, 9.107, 15.922], [4.226, 4.758, 12.261], [2.019, 6.359, 13.287], [6.437, 5.798, 12.234], [7.65, 2.497, 14.861], [6.658, 9.347, 14.895], [6.025, 4.187, 15.163], [3.311, 10.254, 15.715], [9.99, 4.724, 13.045], [7.803, 5.925, 15.226], [3.9, 5.286, 14.14], [2.274, 8.992, 16.808], [4.179, 2.702, 13.843]]}, "run_times": ["melt and quench of 2 cells with the learned potential PET-MAD, 64 runs (161 atoms): 2,203 to 5,291 s each on 4 vCPUs (AMD EPYC, Intel Xeon).", "r²SCAN relaxation, 128 runs (161 atoms): 107 to 1,640 s each on 16 vCPUs (AMD EPYC, Intel Xeon).", "HSE06 single point, 4 runs (161 atoms): 355 to 599 s each on 16 vCPUs (AMD EPYC)."]}